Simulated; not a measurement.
{"formula": "LaAcN2", "space_group": "R-3m", "property": "effective masses", "method": {"name": "r²SCAN without spin–orbit coupling or phonons, as the bare bands' conductivity masses, averaged over each edge's carriers at 300 K", "program": "The DFT code and BoltzTraP2 26.3.1"}, "notes": ["A carrier's mass is the harmonic mean over directions.", "The distance to the next band is the least at one k-point, among the states within 0.1 eV of the edge.", "Spin–orbit coupling on its heavy atoms can change the masses markedly.", "Coordinates of k are in the reciprocal axes of the conventional cell.", "The remaining notes are on the crystal's structure and ground state.", "With spin–orbit coupling a gap in r²SCAN is usually too narrow, so it needn't be nearer the real one than the gap without."], "caution": "Some of these results are doubtful; see the notes after them.", "values": {"electron_mass_mₑ": 0.27, "electron_masses_by_direction_mₑ": {"in the ab plane": 0.28, "along c": 0.27}, "electron_density_of_states_mass_mₑ": 0.73, "effective_density_of_conduction_states_at_300_K_per_cm3": 1.6e+19, "conduction_bottom_at": "zone-boundary point k = (0, 0.5, 1)", "distance_to_the_next_conduction_band_eV": 3.36, "hole_mass_mₑ": 0.66, "hole_masses_by_direction_mₑ": {"in the ab plane": 0.65, "along c": 0.66}, "hole_density_of_states_mass_mₑ": 2.1, "effective_density_of_valence_states_at_300_K_per_cm3": 7.8e+19, "valence_top_at": "zone-boundary point k = (0, 0.5, 1)", "distance_to_the_next_valence_band_eV": 0.2}, "structure": {"cell": {"a": 3.831, "c": 18.791}, "sites": [["La", "3a", 0, 0, 0], ["Ac", "3b", 0, 0, 0.5], ["N", "6c", 0, 0, 0.2529]], "relaxed_in": "r²SCAN", "starting_structure": "a calculated one from the Alexandria database"}, "ground_state": {"method": "r²SCAN", "program": "dft", "energy_above_hull_meV_per_atom": 22, "magnetic_order": "none"}, "notes_on_the_results": {"notes": ["The gap of these bands, 0.11 eV, is well under HSE06's with spin–orbit coupling, 0.48, so a light band's mass is probably too light.", "The remaining notes are on the crystal's structure and ground state.", "In r²SCAN, a gap as narrow as this crystal's is often half the real one, or less.", "Spin–orbit coupling takes the ground state's density of states at the Fermi level from 0.00 to 0.02 per eV per atom."], "on_the_method": {"known_error": "These bands' gap is far from HSE06's, which our tests don't cover, and a light band's mass can then be off by a factor of two or more."}}, "run_times": {"this_property": ["r²SCAN single point with band energies, 5 runs (4 atoms, 256 k-points): from 6 s (bands at 98 k-points) to 23 s (bands at 264 k-points) on 4 vCPUs (Intel Xeon), summing to 84 s.", "BoltzTraP2, band interpolation and Boltzmann transport (4 atoms, 4 bands, 620 irreducible k-points): 8 s on 4 vCPUs (AMD EPYC).", "Together these used 6.1 vCPU-minutes."]}}